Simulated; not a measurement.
{"material": "amorphous Sn₀.₆Zr₀.₄O₂ on 4H-SiC", "family": "amorphous insulators on GaN and silicon carbide", "design": {"channel": "4H-SiC", "host": "Sn", "guest": "Zr", "share": 0.4, "nitrogen": 0}, "what": "one periodic stack of amorphous Sn₀.₆Zr₀.₄O₂ and 4H-SiC(0001), with two interfaces", "formula": "Sn20Zr13C120H24O78Si120", "method": "Quenched from the melt with the learned potential PET-MAD, and partly relaxed in r²SCAN with the channel's inner planes held. The barriers use this stack's line-up, HSE06 edges for the channel, and dielectric-dependent PBE0 edges for the vibrating glass. The channel is two mirrored halves, whose backs are capped with hydrogen and face each other across a gap.", "check_against_measurements": {"summary": "Barriers for holes were compared with 18 photoemission values from three groups, mostly of simple oxides on GaN. A change of insulator within one group's values was 0.63 eV off, against 1.03 eV for predicting no change, but among the metal oxides alone it was hardly better than predicting no change. Barriers for electrons failed the same check (1.6 eV off, no better than no change), and oxynitrides, the interface's own dipole and the other properties are unchecked.", "properties": {"barrier for holes": {"bar": "missed, with an error in a change of 0.63 eV, where 0.5 was allowed and predicting no change gives 1.03", "least_change_taken_as_resolved": "0.65 eV"}}, "failed": {"barrier for electrons": "an error in a change of 1.63 eV, against a bar of 0.50 and 1.60 for predicting no change"}}, "known_limit": "Against 12 measured cases on GaN and SiC, ten of this method's conduction edges were within about 0.8 eV, as often high as low. MgO's was about 3 eV too low, and that of an oxide of Al and Ti 1.5 eV too high. So a change in the barrier for electrons between insulators was no better than predicting none.", "caveats": ["By our own rule, a cell is partly crystallised if its cations' strongest Bragg peak is over half a perfect crystal's. Glassy ones have 0.15 to 0.4 of it, and some lie between.", "The hybrid's gaps of these glasses can miss those of real films by about 2 eV either way. Silica's is 9.9 eV against a measured 8.9 (Afanas'ev and Stesmans, 2000), and MgO's barriers on GaN are 2.3 eV for holes and 0.1 for electrons, against a measured 1.2 and 2.8 (Supardan and colleagues, 2019)."], "quench_ps": 13.8, "partly_crystallised": false, "strongest_bragg_peak_of_the_cations": 0.342, "barriers_ev": {"electrons": -1.034, "holes": 2.17}, "r2scan_gap_at_one_k_point_ev": 1.288, "largest_force_left_ev_angstrom": 0.743, "structure_from_learned_potential": {"lattice_angstrom": [[9.228, 5.328, 0.0], [-9.228, 5.328, 0.0], [0.0, 0.0, 44.878]], "sites_fractional": [["Si", 0.997, 0.4982, 0.6109], ["Si", 0.1649, 0.8356, 0.6119], ["Si", 0.9968, 0.9948, 0.6114], ["Si", 0.1663, 0.3359, 0.6112], ["Si", 0.3367, 0.6696, 0.6109], ["Si", 0.3339, 0.168, 0.6113], ["Si", 0.4991, 0.4997, 0.6113], ["Si", 0.6655, 0.8367, 0.6095], ["Si", 0.4958, 0.0011, 0.6106], ["Si", 0.6657, 0.334, 0.61], ["Si", 0.8341, 0.6643, 0.612], ["Si", 0.8326, 0.1678, 0.6095], ["C", 0.167, 0.6673, 0.598], ["C", 0.3314, 0.0007, 0.5964], ["C", 0.1639, 0.1657, 0.5981], ["C", 0.3333, 0.5014, 0.5966], ["C", 0.4992, 0.836, 0.5962], ["C", 0.4993, 0.3344, 0.5963], ["C", 0.6674, 0.6682, 0.5978], ["C", 0.8341, 0.0011, 0.5964], ["C", 0.6647, 0.1658, 0.5966], ["C", 0.8325, 0.5001, 0.5962], ["C", 0.9974, 0.8313, 0.5967], ["C", 0.9995, 0.3334, 0.5962], ["Si", 0.1667, 0.6668, 0.5553], ["Si", 0.3329, 0.0001, 0.5548], ["Si", 0.1661, 0.1663, 0.5553], ["Si", 0.3332, 0.5002, 0.5548], ["Si", 0.4995, 0.8337, 0.5544], ["Si", 0.4997, 0.3336, 0.5547], ["Si", 0.667, 0.6667, 0.5552], ["Si", 0.8339, 0.0002, 0.5544], ["Si", 0.666, 0.1664, 0.5546], ["Si", 0.8332, 0.5004, 0.5546], ["Si", 0.9994, 0.8328, 0.5549], ["Si", 0.0001, 0.3335, 0.5545], ["C", 0.1667, 0.5, 0.5406], ["C", 0.3333, 0.8333, 0.5406], ["C", 0.1667, 1.0, 0.5406], ["C", 0.3333, 0.3333, 0.5406], ["C", 0.5, 0.6667, 0.5406], ["C", 0.5, 0.1667, 0.5406], ["C", 0.6667, 0.5, 0.5406], ["C", 0.8333, 0.8333, 0.5406], ["C", 0.6667, 1.0, 0.5406], ["C", 0.8333, 0.3333, 0.5406], ["C", 0.0, 0.6667, 0.5406], ["C", 0.0, 0.1667, 0.5406], ["Si", 0.1667, 0.5, 0.4984], ["Si", 0.3333, 0.8333, 0.4984], ["Si", 0.1667, 1.0, 0.4984], ["Si", 0.3333, 0.3333, 0.4984], ["Si", 0.5, 0.6667, 0.4984], ["Si", 0.5, 0.1667, 0.4984], ["Si", 0.6667, 0.5, 0.4984], ["Si", 0.8333, 0.8333, 0.4984], ["Si", 0.6667, 1.0, 0.4984], ["Si", 0.8333, 0.3333, 0.4984], ["Si", 0.0, 0.6667, 0.4984], ["Si", 0.0, 0.1667, 0.4984], ["C", 0.1667, 0.6667, 0.4844], ["C", 0.3333, 0.0, 0.4844], ["C", 0.1667, 0.1667, 0.4844], ["C", 0.3333, 0.5, 0.4844], ["C", 0.5, 0.8333, 0.4844], ["C", 0.5, 0.3333, 0.4844], ["C", 0.6667, 0.6667, 0.4844], ["C", 0.8333, 0.0, 0.4844], ["C", 0.6667, 0.1667, 0.4844], ["C", 0.8333, 0.5, 0.4844], ["C", 0.0, 0.8333, 0.4844], ["C", 0.0, 0.3333, 0.4844], ["Si", 0.1667, 0.6667, 0.4423], ["Si", 0.3333, 0.0, 0.4423], ["Si", 0.1667, 0.1667, 0.4423], ["Si", 0.3333, 0.5, 0.4423], ["Si", 0.5, 0.8333, 0.4423], ["Si", 0.5, 0.3333, 0.4423], ["Si", 0.6667, 0.6667, 0.4423], ["Si", 0.8333, 0.0, 0.4423], ["Si", 0.6667, 0.1667, 0.4423], ["Si", 0.8333, 0.5, 0.4423], ["Si", 0.0, 0.8333, 0.4423], ["Si", 0.0, 0.3333, 0.4423], ["C", 1.0, 0.5, 0.4284], ["C", 0.1667, 0.8333, 0.4284], ["C", 0.0, 0.0, 0.4284], ["C", 0.1667, 0.3333, 0.4284], ["C", 0.3333, 0.6667, 0.4284], ["C", 0.3333, 0.1667, 0.4284], ["C", 0.5, 0.5, 0.4284], ["C", 0.6667, 0.8333, 0.4284], ["C", 0.5, 1.0, 0.4284], ["C", 0.6667, 0.3333, 0.4284], ["C", 0.8333, 0.6667, 0.4284], ["C", 0.8333, 0.1667, 0.4284], ["Si", 1.0, 0.5, 0.3862], ["Si", 0.1667, 0.8333, 0.3862], ["Si", 0.0, 0.0, 0.3862], ["Si", 0.1667, 0.3333, 0.3862], ["Si", 0.3333, 0.6667, 0.3862], ["Si", 0.3333, 0.1667, 0.3862], ["Si", 0.5, 0.5, 0.3862], ["Si", 0.6667, 0.8333, 0.3862], ["Si", 0.5, 1.0, 0.3862], ["Si", 0.6667, 0.3333, 0.3862], ["Si", 0.8333, 0.6667, 0.3862], ["Si", 0.8333, 0.1667, 0.3862], ["C", 0.1667, 0.6667, 0.3722], ["C", 0.3333, 0.0, 0.3722], ["C", 0.1667, 0.1667, 0.3722], ["C", 0.3333, 0.5, 0.3722], ["C", 0.5, 0.8333, 0.3722], ["C", 0.5, 0.3333, 0.3722], ["C", 0.6667, 0.6667, 0.3722], ["C", 0.8333, 0.0, 0.3722], ["C", 0.6667, 0.1667, 0.3722], ["C", 0.8333, 0.5, 0.3722], ["C", 0.0, 0.8333, 0.3722], ["C", 0.0, 0.3333, 0.3722], ["H", 0.1667, 0.6667, 0.3483], ["H", 0.3333, 0.0, 0.3483], ["H", 0.1667, 0.1667, 0.3483], ["H", 0.3333, 0.5, 0.3483], ["H", 0.5, 0.8333, 0.3483], ["H", 0.5, 0.3333, 0.3483], ["H", 0.6667, 0.6667, 0.3483], ["H", 0.8333, 0.0, 0.3483], ["H", 0.6667, 0.1667, 0.3483], ["H", 0.8333, 0.5, 0.3483], ["H", 0.0, 0.8333, 0.3483], ["H", 0.0, 0.3333, 0.3483], ["Si", 0.0012, 0.4997, 0.9982], ["Si", 0.1646, 0.8359, 0.9999], ["Si", 0.9934, 0.9978, 0.998], ["Si", 0.1631, 0.332, 0.9996], ["Si", 0.3286, 0.6688, 0.0013], ["Si", 0.3329, 0.1678, 0.9989], ["Si", 0.4947, 0.5048, 0.9991], ["Si", 0.6636, 0.8368, 0.9994], ["Si", 0.4981, 0.005, 0.0006], ["Si", 0.6633, 0.3382, 0.9982], ["Si", 0.8313, 0.6699, 0.9986], ["Si", 0.8304, 0.1684, 0.9988], ["C", 0.1629, 0.6683, 0.0145], ["C", 0.3318, 0.0021, 0.0147], ["C", 0.1634, 0.1647, 0.0131], ["C", 0.3287, 0.5009, 0.0146], ["C", 0.4983, 0.8365, 0.0143], ["C", 0.4971, 0.3379, 0.0137], ["C", 0.6636, 0.6696, 0.0136], ["C", 0.8294, 0.0017, 0.0138], ["C", 0.6658, 0.1711, 0.0138], ["C", 0.8335, 0.5027, 0.0126], ["C", 0.9977, 0.8347, 0.0139], ["C", 0.9969, 0.3321, 0.014], ["Si", 0.1654, 0.6667, 0.0559], ["Si", 0.3331, 0.0005, 0.056], ["Si", 0.1659, 0.1659, 0.0552], ["Si", 0.3326, 0.4998, 0.0559], ["Si", 0.5002, 0.834, 0.056], ["Si", 0.4996, 0.3343, 0.0553], ["Si", 0.6662, 0.6672, 0.0555], ["Si", 0.8327, 0.0003, 0.0555], ["Si", 0.6669, 0.1679, 0.0555], ["Si", 0.8335, 0.5005, 0.0549], ["Si", 0.9996, 0.8336, 0.0555], ["Si", 0.9992, 0.3329, 0.0555], ["C", 0.1667, 0.5, 0.07], ["C", 0.3333, 0.8333, 0.07], ["C", 0.1667, 1.0, 0.07], ["C", 0.3333, 0.3333, 0.07], ["C", 0.5, 0.6667, 0.07], ["C", 0.5, 0.1667, 0.07], ["C", 0.6667, 0.5, 0.07], ["C", 0.8333, 0.8333, 0.07], ["C", 0.6667, 1.0, 0.07], ["C", 0.8333, 0.3333, 0.07], ["C", 0.0, 0.6667, 0.07], ["C", 0.0, 0.1667, 0.07], ["Si", 0.1667, 0.5, 0.1122], ["Si", 0.3333, 0.8333, 0.1122], ["Si", 0.1667, 1.0, 0.1122], ["Si", 0.3333, 0.3333, 0.1122], ["Si", 0.5, 0.6667, 0.1122], ["Si", 0.5, 0.1667, 0.1122], ["Si", 0.6667, 0.5, 0.1122], ["Si", 0.8333, 0.8333, 0.1122], ["Si", 0.6667, 1.0, 0.1122], ["Si", 0.8333, 0.3333, 0.1122], ["Si", 0.0, 0.6667, 0.1122], ["Si", 0.0, 0.1667, 0.1122], ["C", 0.1667, 0.6667, 0.1263], ["C", 0.3333, 0.0, 0.1263], ["C", 0.1667, 0.1667, 0.1263], ["C", 0.3333, 0.5, 0.1263], ["C", 0.5, 0.8333, 0.1263], ["C", 0.5, 0.3333, 0.1263], ["C", 0.6667, 0.6667, 0.1263], ["C", 0.8333, 0.0, 0.1263], ["C", 0.6667, 0.1667, 0.1263], ["C", 0.8333, 0.5, 0.1263], ["C", 0.0, 0.8333, 0.1263], ["C", 0.0, 0.3333, 0.1263], ["Si", 0.1667, 0.6667, 0.1683], ["Si", 0.3333, 0.0, 0.1683], ["Si", 0.1667, 0.1667, 0.1683], ["Si", 0.3333, 0.5, 0.1683], ["Si", 0.5, 0.8333, 0.1683], ["Si", 0.5, 0.3333, 0.1683], ["Si", 0.6667, 0.6667, 0.1683], ["Si", 0.8333, 0.0, 0.1683], ["Si", 0.6667, 0.1667, 0.1683], ["Si", 0.8333, 0.5, 0.1683], ["Si", 0.0, 0.8333, 0.1683], ["Si", 0.0, 0.3333, 0.1683], ["C", 1.0, 0.5, 0.1822], ["C", 0.1667, 0.8333, 0.1822], ["C", 0.0, 0.0, 0.1822], ["C", 0.1667, 0.3333, 0.1822], ["C", 0.3333, 0.6667, 0.1822], ["C", 0.3333, 0.1667, 0.1822], ["C", 0.5, 0.5, 0.1822], ["C", 0.6667, 0.8333, 0.1822], ["C", 0.5, 1.0, 0.1822], ["C", 0.6667, 0.3333, 0.1822], ["C", 0.8333, 0.6667, 0.1822], ["C", 0.8333, 0.1667, 0.1822], ["Si", 1.0, 0.5, 0.2244], ["Si", 0.1667, 0.8333, 0.2244], ["Si", 0.0, 0.0, 0.2244], ["Si", 0.1667, 0.3333, 0.2244], ["Si", 0.3333, 0.6667, 0.2244], ["Si", 0.3333, 0.1667, 0.2244], ["Si", 0.5, 0.5, 0.2244], ["Si", 0.6667, 0.8333, 0.2244], ["Si", 0.5, 1.0, 0.2244], ["Si", 0.6667, 0.3333, 0.2244], ["Si", 0.8333, 0.6667, 0.2244], ["Si", 0.8333, 0.1667, 0.2244], ["C", 0.1667, 0.6667, 0.2385], ["C", 0.3333, 0.0, 0.2385], ["C", 0.1667, 0.1667, 0.2385], ["C", 0.3333, 0.5, 0.2385], ["C", 0.5, 0.8333, 0.2385], ["C", 0.5, 0.3333, 0.2385], ["C", 0.6667, 0.6667, 0.2385], ["C", 0.8333, 0.0, 0.2385], ["C", 0.6667, 0.1667, 0.2385], ["C", 0.8333, 0.5, 0.2385], ["C", 0.0, 0.8333, 0.2385], ["C", 0.0, 0.3333, 0.2385], ["H", 0.1667, 0.6667, 0.2623], ["H", 0.3333, 0.0, 0.2623], ["H", 0.1667, 0.1667, 0.2623], ["H", 0.3333, 0.5, 0.2623], ["H", 0.5, 0.8333, 0.2623], ["H", 0.5, 0.3333, 0.2623], ["H", 0.6667, 0.6667, 0.2623], ["H", 0.8333, 0.0, 0.2623], ["H", 0.6667, 0.1667, 0.2623], ["H", 0.8333, 0.5, 0.2623], ["H", 0.0, 0.8333, 0.2623], ["H", 0.0, 0.3333, 0.2623], ["Zr", 0.1598, 0.6247, 0.7315], ["Sn", 0.4901, 0.6666, 0.7406], ["O", 0.6645, 0.3264, 0.646], ["O", 0.27, 0.5341, 0.912], ["O", 0.6565, 0.8416, 0.9621], ["O", 0.491, 0.0005, 0.7041], ["O", 0.7947, 0.0612, 0.8083], ["O", 0.3644, 0.6815, 0.6477], ["O", 0.9652, 0.9807, 0.9628], ["O", 0.1057, 0.4381, 0.8444], ["O", 0.4695, 0.0456, 0.7928], ["Sn", 0.4923, 0.3304, 0.9349], ["O", 0.809, 0.1986, 0.8566], ["Zr", 0.8332, 0.3526, 0.7528], ["O", 0.5387, 0.3165, 0.6984], ["O", 0.1416, 0.2751, 0.8003], ["Sn", 0.9417, 0.8731, 0.8196], ["O", 0.6159, 0.6866, 0.912], ["O", 0.4081, 0.3263, 0.7835], ["O", 0.3986, 0.7038, 0.7043], ["O", 0.484, 0.5143, 0.9628], ["O", 0.0944, 0.6851, 0.6959], ["Sn", 0.3784, 0.9308, 0.8282], ["O", 0.6349, 0.1776, 0.9091], ["O", 0.8042, 0.6344, 0.7055], ["O", 0.9751, 0.5864, 0.7531], ["O", 0.7109, 0.1329, 0.7518], ["Sn", 0.7878, 0.9983, 0.7666], ["O", 0.9945, 0.1021, 0.7525], ["O", 0.975, 0.061, 0.8452], ["Sn", 0.7318, 0.4642, 0.6795], ["O", 0.3236, 0.6737, 0.9655], ["O", 0.0266, 0.3859, 0.7423], ["O", 0.0723, 0.8749, 0.8522], ["O", 0.5321, 0.9209, 0.8507], ["O", 0.1689, 0.3532, 0.6475], ["O", 0.8327, 0.3707, 0.7019], ["O", 0.1639, 0.3256, 0.9637], ["O", 0.0087, 0.915, 0.9059], ["Zr", 0.8326, 0.666, 0.7555], ["Sn", 0.2535, 0.4352, 0.8715], ["O", 0.84, 0.6533, 0.6487], ["O", 0.2663, 0.2691, 0.8524], ["Zr", 0.3425, 0.5065, 0.676], ["O", 0.157, 0.8448, 0.6472], ["Sn", 0.9792, 0.3467, 0.6769], ["O", 0.8249, 0.8391, 0.7811], ["O", 0.6669, 0.8611, 0.646], ["O", 0.6915, 0.8987, 0.7019], ["O", 0.1906, 0.7703, 0.9029], ["Sn", 0.5137, 0.8656, 0.6761], ["Zr", 0.1577, 0.0868, 0.8813], ["O", 0.6948, 0.4227, 0.7542], ["Zr", 0.016, 0.7986, 0.6835], ["Sn", 0.4532, 0.6732, 0.9348], ["O", 0.771, 0.9806, 0.9043], ["Sn", 0.2874, 0.1921, 0.8136], ["O", 0.307, 0.0814, 0.9062], ["O", 0.8147, 0.6453, 0.9025], ["O", 0.6116, 0.5963, 0.7574], ["O", 0.139, 0.0066, 0.7919], ["Zr", 0.7303, 0.9716, 0.859], ["O", 0.8273, 0.1673, 0.9621], ["O", 0.9808, 0.4844, 0.6467], ["Sn", 0.6631, 0.0388, 0.9339], ["O", 0.1649, 0.481, 0.6963], ["O", 0.9768, 0.9693, 0.6483], ["O", 0.6357, 0.4095, 0.8672], ["O", 0.8373, 0.1669, 0.6465], ["O", 0.2304, 0.7307, 0.8196], ["O", 0.3425, 0.1704, 0.647], ["O", 0.3436, 0.1645, 0.9631], ["O", 0.4855, 0.9991, 0.6476], ["O", 0.3944, 0.126, 0.7391], ["Sn", 0.6401, 0.5939, 0.8735], ["O", 0.931, 0.5548, 0.8582], ["O", 0.4513, 0.4987, 0.7119], ["O", 0.0169, 0.4932, 0.9629], ["O", 0.1266, 0.2592, 0.8993], ["O", 0.2911, 0.5476, 0.7577], ["Zr", 0.4862, 0.363, 0.7419], ["O", 0.6547, 0.3436, 0.9628], ["Sn", 0.4768, 0.993, 0.751], ["Zr", 0.3982, 0.1112, 0.6849], ["O", 0.941, 0.3997, 0.9062], ["O", 0.3351, 0.0804, 0.8435], ["O", 0.1749, 0.8473, 0.9642], ["O", 0.5, 0.0131, 0.9644], ["O", 0.2521, 0.25, 0.7319], ["Sn", 0.9675, 0.2435, 0.8253], ["O", 0.9197, 0.384, 0.7993], ["O", 0.4918, 0.4996, 0.6473], ["O", 0.9736, 0.1783, 0.6966], ["O", 0.8252, 0.6841, 0.9631], ["O", 0.9813, 0.8464, 0.7312], ["Zr", 0.3149, 0.929, 0.9306], ["O", 0.2769, 0.8224, 0.7482], ["O", 0.7559, 0.7863, 0.849], ["O", 0.1903, 0.0018, 0.698], ["O", 0.4532, 0.5713, 0.8599], ["Sn", 0.0094, 0.729, 0.8855], ["Zr", 0.7693, 0.3358, 0.8817], ["Sn", 0.8465, 0.0106, 0.6731], ["O", 0.5698, 0.859, 0.7601], ["Sn", 0.0266, 0.5818, 0.8192], ["O", 0.9206, 0.6827, 0.8016], ["Zr", 0.1551, 0.0301, 0.744], ["Sn", 0.1556, 0.3244, 0.7576], ["O", 0.4719, 0.8644, 0.9192], ["Zr", 0.8312, 0.8246, 0.9324], ["Sn", 0.0759, 0.3875, 0.933]]}, "structure_after_r2scan": {"lattice_angstrom": [[9.228, 5.328, 0.0], [-9.228, 5.328, 0.0], [0.0, 0.0, 44.878]], "sites_fractional": [["Si", 0.9961, 0.4939, 0.6115], ["Si", 0.1661, 0.8318, 0.6114], ["Si", 0.9979, 0.9914, 0.6114], ["Si", 0.1667, 0.3319, 0.6107], ["Si", 0.3363, 0.6646, 0.6108], ["Si", 0.3351, 0.1649, 0.6113], ["Si", 0.4995, 0.496, 0.6105], ["Si", 0.6658, 0.8336, 0.609], ["Si", 0.4961, 0.9976, 0.6103], ["Si", 0.6655, 0.3294, 0.6098], ["Si", 0.8354, 0.6614, 0.6122], ["Si", 0.8332, 0.1633, 0.6097], ["C", 0.1664, 0.6628, 0.5984], ["C", 0.332, 0.9979, 0.5965], ["C", 0.1651, 0.1628, 0.5984], ["C", 0.3332, 0.4977, 0.5965], ["C", 0.4986, 0.8322, 0.5963], ["C", 0.5, 0.3311, 0.5963], ["C", 0.6683, 0.6655, 0.598], ["C", 0.8348, 0.9977, 0.5964], ["C", 0.6655, 0.1622, 0.5968], ["C", 0.8325, 0.4966, 0.5966], ["C", 0.9987, 0.8284, 0.5968], ["C", 0.9996, 0.3305, 0.5967], ["Si", 0.1665, 0.6657, 0.5553], ["Si", 0.333, 0.9997, 0.5547], ["Si", 0.1663, 0.1657, 0.5552], ["Si", 0.333, 0.4996, 0.5546], ["Si", 0.4993, 0.8331, 0.5543], ["Si", 0.4998, 0.3329, 0.5546], ["Si", 0.6674, 0.6663, 0.555], ["Si", 0.8341, 0.9997, 0.5544], ["Si", 0.6662, 0.1658, 0.5545], ["Si", 0.8333, 0.4998, 0.5547], ["Si", 0.9995, 0.8323, 0.5548], ["Si", 1.0, 0.3331, 0.5546], ["C", 0.1667, 0.5, 0.5406], ["C", 0.3333, 0.8333, 0.5406], ["C", 0.1667, 1.0, 0.5406], ["C", 0.3333, 0.3333, 0.5406], ["C", 0.5, 0.6667, 0.5406], ["C", 0.5, 0.1667, 0.5406], ["C", 0.6667, 0.5, 0.5406], ["C", 0.8333, 0.8333, 0.5406], ["C", 0.6667, 1.0, 0.5406], ["C", 0.8333, 0.3333, 0.5406], ["C", 0.0, 0.6667, 0.5406], ["C", 0.0, 0.1667, 0.5406], ["Si", 0.1667, 0.5, 0.4984], ["Si", 0.3333, 0.8333, 0.4984], ["Si", 0.1667, 1.0, 0.4984], ["Si", 0.3333, 0.3333, 0.4984], ["Si", 0.5, 0.6667, 0.4984], ["Si", 0.5, 0.1667, 0.4984], ["Si", 0.6667, 0.5, 0.4984], ["Si", 0.8333, 0.8333, 0.4984], ["Si", 0.6667, 1.0, 0.4984], ["Si", 0.8333, 0.3333, 0.4984], ["Si", 0.0, 0.6667, 0.4984], ["Si", 0.0, 0.1667, 0.4984], ["C", 0.1667, 0.6667, 0.4844], ["C", 0.3333, 0.0, 0.4844], ["C", 0.1667, 0.1667, 0.4844], ["C", 0.3333, 0.5, 0.4844], ["C", 0.5, 0.8333, 0.4844], ["C", 0.5, 0.3333, 0.4844], ["C", 0.6667, 0.6667, 0.4844], ["C", 0.8333, 0.0, 0.4844], ["C", 0.6667, 0.1667, 0.4844], ["C", 0.8333, 0.5, 0.4844], ["C", 0.0, 0.8333, 0.4844], ["C", 0.0, 0.3333, 0.4844], ["Si", 0.1667, 0.6667, 0.4423], ["Si", 0.3333, 0.0, 0.4423], ["Si", 0.1667, 0.1667, 0.4423], ["Si", 0.3333, 0.5, 0.4423], ["Si", 0.5, 0.8333, 0.4423], ["Si", 0.5, 0.3333, 0.4423], ["Si", 0.6667, 0.6667, 0.4423], ["Si", 0.8333, 0.0, 0.4423], ["Si", 0.6667, 0.1667, 0.4423], ["Si", 0.8333, 0.5, 0.4423], ["Si", 0.0, 0.8333, 0.4423], ["Si", 0.0, 0.3333, 0.4423], ["C", 1.0, 0.5, 0.4284], ["C", 0.1667, 0.8333, 0.4284], ["C", 0.0, 0.0, 0.4284], ["C", 0.1667, 0.3333, 0.4284], ["C", 0.3333, 0.6667, 0.4284], ["C", 0.3333, 0.1667, 0.4284], ["C", 0.5, 0.5, 0.4284], ["C", 0.6667, 0.8333, 0.4284], ["C", 0.5, 1.0, 0.4284], ["C", 0.6667, 0.3333, 0.4284], ["C", 0.8333, 0.6667, 0.4284], ["C", 0.8333, 0.1667, 0.4284], ["Si", 1.0, 0.5, 0.3862], ["Si", 0.1667, 0.8333, 0.3862], ["Si", 0.0, 0.0, 0.3862], ["Si", 0.1667, 0.3333, 0.3862], ["Si", 0.3333, 0.6667, 0.3862], ["Si", 0.3333, 0.1667, 0.3862], ["Si", 0.5, 0.5, 0.3862], ["Si", 0.6667, 0.8333, 0.3862], ["Si", 0.5, 1.0, 0.3862], ["Si", 0.6667, 0.3333, 0.3862], ["Si", 0.8333, 0.6667, 0.3862], ["Si", 0.8333, 0.1667, 0.3862], ["C", 0.1667, 0.6667, 0.3722], ["C", 0.3333, 0.0, 0.3722], ["C", 0.1667, 0.1667, 0.3722], ["C", 0.3333, 0.5, 0.3722], ["C", 0.5, 0.8333, 0.3722], ["C", 0.5, 0.3333, 0.3722], ["C", 0.6667, 0.6667, 0.3722], ["C", 0.8333, 0.0, 0.3722], ["C", 0.6667, 0.1667, 0.3722], ["C", 0.8333, 0.5, 0.3722], ["C", 0.0, 0.8333, 0.3722], ["C", 0.0, 0.3333, 0.3722], ["H", 0.1667, 0.6667, 0.3483], ["H", 0.3333, 0.0, 0.3483], ["H", 0.1667, 0.1667, 0.3483], ["H", 0.3333, 0.5, 0.3483], ["H", 0.5, 0.8333, 0.3483], ["H", 0.5, 0.3333, 0.3483], ["H", 0.6667, 0.6667, 0.3483], ["H", 0.8333, 0.0, 0.3483], ["H", 0.6667, 0.1667, 0.3483], ["H", 0.8333, 0.5, 0.3483], ["H", 0.0, 0.8333, 0.3483], ["H", 0.0, 0.3333, 0.3483], ["Si", 0.0003, 0.5022, 0.0], ["Si", 0.1661, 0.8362, 0.0008], ["Si", 0.997, 0.9998, 0.999], ["Si", 0.1644, 0.3327, 0.0003], ["Si", 0.3282, 0.668, 0.001], ["Si", 0.3374, 0.1721, 0.998], ["Si", 0.497, 0.5039, 0.9993], ["Si", 0.667, 0.8363, 0.0008], ["Si", 0.4991, 0.0045, 0.0006], ["Si", 0.6654, 0.3374, 0.9986], ["Si", 0.8331, 0.6703, 0.9997], ["Si", 0.8313, 0.1675, 0.9997], ["C", 0.1648, 0.6689, 0.0147], ["C", 0.3335, 0.0038, 0.0138], ["C", 0.1667, 0.1664, 0.0125], ["C", 0.3303, 0.5016, 0.014], ["C", 0.4987, 0.8354, 0.0134], ["C", 0.5001, 0.3382, 0.0133], ["C", 0.6652, 0.6689, 0.0137], ["C", 0.8323, 0.002, 0.0141], ["C", 0.6659, 0.1701, 0.0136], ["C", 0.8328, 0.5024, 0.0129], ["C", 0.9995, 0.8355, 0.0141], ["C", 0.998, 0.3337, 0.0138], ["Si", 0.1662, 0.6669, 0.0563], ["Si", 0.3335, 0.0012, 0.0559], ["Si", 0.1669, 0.1661, 0.0553], ["Si", 0.3328, 0.5001, 0.056], ["Si", 0.4999, 0.8338, 0.056], ["Si", 0.5, 0.3343, 0.0555], ["Si", 0.6664, 0.6669, 0.0559], ["Si", 0.8333, 0.0003, 0.056], ["Si", 0.6665, 0.1676, 0.0558], ["Si", 0.8331, 0.5003, 0.0555], ["Si", 0.9999, 0.8338, 0.0559], ["Si", 0.9994, 0.3331, 0.0559], ["C", 0.1667, 0.5, 0.07], ["C", 0.3333, 0.8333, 0.07], ["C", 0.1667, 1.0, 0.07], ["C", 0.3333, 0.3333, 0.07], ["C", 0.5, 0.6667, 0.07], ["C", 0.5, 0.1667, 0.07], ["C", 0.6667, 0.5, 0.07], ["C", 0.8333, 0.8333, 0.07], ["C", 0.6667, 1.0, 0.07], ["C", 0.8333, 0.3333, 0.07], ["C", 0.0, 0.6667, 0.07], ["C", 0.0, 0.1667, 0.07], ["Si", 0.1667, 0.5, 0.1122], ["Si", 0.3333, 0.8333, 0.1122], ["Si", 0.1667, 1.0, 0.1122], ["Si", 0.3333, 0.3333, 0.1122], ["Si", 0.5, 0.6667, 0.1122], ["Si", 0.5, 0.1667, 0.1122], ["Si", 0.6667, 0.5, 0.1122], ["Si", 0.8333, 0.8333, 0.1122], ["Si", 0.6667, 1.0, 0.1122], ["Si", 0.8333, 0.3333, 0.1122], ["Si", 0.0, 0.6667, 0.1122], ["Si", 0.0, 0.1667, 0.1122], ["C", 0.1667, 0.6667, 0.1263], ["C", 0.3333, 0.0, 0.1263], ["C", 0.1667, 0.1667, 0.1263], ["C", 0.3333, 0.5, 0.1263], ["C", 0.5, 0.8333, 0.1263], ["C", 0.5, 0.3333, 0.1263], ["C", 0.6667, 0.6667, 0.1263], ["C", 0.8333, 0.0, 0.1263], ["C", 0.6667, 0.1667, 0.1263], ["C", 0.8333, 0.5, 0.1263], ["C", 0.0, 0.8333, 0.1263], ["C", 0.0, 0.3333, 0.1263], ["Si", 0.1667, 0.6667, 0.1683], ["Si", 0.3333, 0.0, 0.1683], ["Si", 0.1667, 0.1667, 0.1683], ["Si", 0.3333, 0.5, 0.1683], ["Si", 0.5, 0.8333, 0.1683], ["Si", 0.5, 0.3333, 0.1683], ["Si", 0.6667, 0.6667, 0.1683], ["Si", 0.8333, 0.0, 0.1683], ["Si", 0.6667, 0.1667, 0.1683], ["Si", 0.8333, 0.5, 0.1683], ["Si", 0.0, 0.8333, 0.1683], ["Si", 0.0, 0.3333, 0.1683], ["C", 1.0, 0.5, 0.1822], ["C", 0.1667, 0.8333, 0.1822], ["C", 0.0, 0.0, 0.1822], ["C", 0.1667, 0.3333, 0.1822], ["C", 0.3333, 0.6667, 0.1822], ["C", 0.3333, 0.1667, 0.1822], ["C", 0.5, 0.5, 0.1822], ["C", 0.6667, 0.8333, 0.1822], ["C", 0.5, 1.0, 0.1822], ["C", 0.6667, 0.3333, 0.1822], ["C", 0.8333, 0.6667, 0.1822], ["C", 0.8333, 0.1667, 0.1822], ["Si", 1.0, 0.5, 0.2244], ["Si", 0.1667, 0.8333, 0.2244], ["Si", 0.0, 0.0, 0.2244], ["Si", 0.1667, 0.3333, 0.2244], ["Si", 0.3333, 0.6667, 0.2244], ["Si", 0.3333, 0.1667, 0.2244], ["Si", 0.5, 0.5, 0.2244], ["Si", 0.6667, 0.8333, 0.2244], ["Si", 0.5, 1.0, 0.2244], ["Si", 0.6667, 0.3333, 0.2244], ["Si", 0.8333, 0.6667, 0.2244], ["Si", 0.8333, 0.1667, 0.2244], ["C", 0.1667, 0.6667, 0.2385], ["C", 0.3333, 0.0, 0.2385], ["C", 0.1667, 0.1667, 0.2385], ["C", 0.3333, 0.5, 0.2385], ["C", 0.5, 0.8333, 0.2385], ["C", 0.5, 0.3333, 0.2385], ["C", 0.6667, 0.6667, 0.2385], ["C", 0.8333, 0.0, 0.2385], ["C", 0.6667, 0.1667, 0.2385], ["C", 0.8333, 0.5, 0.2385], ["C", 0.0, 0.8333, 0.2385], ["C", 0.0, 0.3333, 0.2385], ["H", 0.1667, 0.6667, 0.2623], ["H", 0.3333, 0.0, 0.2623], ["H", 0.1667, 0.1667, 0.2623], ["H", 0.3333, 0.5, 0.2623], ["H", 0.5, 0.8333, 0.2623], ["H", 0.5, 0.3333, 0.2623], ["H", 0.6667, 0.6667, 0.2623], ["H", 0.8333, 0.0, 0.2623], ["H", 0.6667, 0.1667, 0.2623], ["H", 0.8333, 0.5, 0.2623], ["H", 0.0, 0.8333, 0.2623], ["H", 0.0, 0.3333, 0.2623], ["Zr", 0.1869, 0.6149, 0.7329], ["Sn", 0.5289, 0.6746, 0.7367], ["O", 0.6624, 0.3163, 0.646], ["O", 0.2934, 0.5235, 0.9124], ["O", 0.6647, 0.839, 0.9626], ["O", 0.5109, 0.9957, 0.7038], ["O", 0.8159, 0.0467, 0.8105], ["O", 0.3636, 0.6714, 0.6479], ["O", 0.9753, 0.9827, 0.963], ["O", 0.1186, 0.4159, 0.8494], ["O", 0.4877, 0.0315, 0.7941], ["Sn", 0.5161, 0.2371, 0.9318], ["O", 0.8204, 0.1828, 0.8589], ["Zr", 0.8569, 0.3459, 0.7497], ["O", 0.5653, 0.3113, 0.699], ["O", 0.1593, 0.2642, 0.8029], ["Sn", 0.96, 0.8635, 0.8203], ["O", 0.6393, 0.691, 0.9133], ["O", 0.4101, 0.318, 0.7818], ["O", 0.4025, 0.6908, 0.7041], ["O", 0.4902, 0.5146, 0.963], ["O", 0.1237, 0.6836, 0.6975], ["Sn", 0.3938, 0.9076, 0.8281], ["O", 0.6505, 0.1664, 0.9127], ["O", 0.8332, 0.6216, 0.7061], ["O", 0.9974, 0.5785, 0.7543], ["O", 0.7343, 0.1277, 0.7535], ["Sn", 0.8146, 0.9957, 0.7678], ["O", 0.0228, 0.1004, 0.7542], ["O", 0.9984, 0.0457, 0.8473], ["Sn", 0.7586, 0.4592, 0.6778], ["O", 0.3202, 0.6705, 0.9636], ["O", 0.0594, 0.3854, 0.7488], ["O", 0.0915, 0.8515, 0.8513], ["O", 0.5481, 0.8989, 0.8511], ["O", 0.1685, 0.3461, 0.6476], ["O", 0.8531, 0.3616, 0.7023], ["O", 0.1625, 0.328, 0.9639], ["O", 0.0412, 0.9022, 0.9065], ["Zr", 0.8575, 0.6604, 0.7553], ["Sn", 0.2725, 0.4105, 0.8733], ["O", 0.846, 0.6494, 0.649], ["O", 0.3007, 0.2563, 0.8517], ["Zr", 0.3514, 0.4966, 0.6762], ["O", 0.1634, 0.8384, 0.647], ["Sn", 0.993, 0.3315, 0.6754], ["O", 0.8458, 0.8315, 0.782], ["O", 0.6659, 0.8574, 0.6458], ["O", 0.6858, 0.8622, 0.7013], ["O", 0.1798, 0.7143, 0.9048], ["Sn", 0.5097, 0.8507, 0.6751], ["Zr", 0.192, 0.0735, 0.8814], ["O", 0.7145, 0.4108, 0.7565], ["Zr", 0.0382, 0.7899, 0.6843], ["Sn", 0.4738, 0.6603, 0.9378], ["O", 0.7883, 0.9748, 0.9052], ["Sn", 0.3061, 0.1753, 0.8129], ["O", 0.3485, 0.0589, 0.9091], ["O", 0.8331, 0.6332, 0.9041], ["O", 0.6388, 0.5926, 0.7552], ["O", 0.1573, 0.993, 0.7921], ["Zr", 0.7472, 0.952, 0.8602], ["O", 0.8275, 0.1611, 0.9631], ["O", 0.9746, 0.4732, 0.648], ["Sn", 0.6754, 0.0178, 0.9365], ["O", 0.1711, 0.4593, 0.698], ["O", 0.98, 0.9649, 0.6485], ["O", 0.6083, 0.3695, 0.8933], ["O", 0.8419, 0.1589, 0.6469], ["O", 0.2384, 0.7048, 0.8233], ["O", 0.3471, 0.1663, 0.6473], ["O", 0.3539, 0.1786, 0.9617], ["O", 0.4859, 0.9925, 0.6477], ["O", 0.417, 0.122, 0.7409], ["Sn", 0.6529, 0.5773, 0.8799], ["O", 0.9188, 0.5262, 0.8583], ["O", 0.4799, 0.4992, 0.7097], ["O", 0.0115, 0.5074, 0.9639], ["O", 0.1683, 0.2326, 0.8989], ["O", 0.3323, 0.5489, 0.7565], ["Zr", 0.5133, 0.3621, 0.7406], ["O", 0.666, 0.3413, 0.9622], ["Sn", 0.4995, 0.988, 0.7513], ["Zr", 0.4212, 0.111, 0.6826], ["O", 0.9635, 0.3777, 0.9077], ["O", 0.3528, 0.0601, 0.8439], ["O", 0.1769, 0.8408, 0.9645], ["O", 0.5006, 0.0088, 0.9631], ["O", 0.2743, 0.2492, 0.7298], ["Sn", 0.9851, 0.2316, 0.8271], ["O", 0.9319, 0.3673, 0.8022], ["O", 0.4918, 0.4921, 0.6466], ["O", 0.9627, 0.1574, 0.6981], ["O", 0.8333, 0.6851, 0.9636], ["O", 0.001, 0.8435, 0.7316], ["Zr", 0.3109, 0.8721, 0.9323], ["O", 0.3045, 0.8111, 0.7501], ["O", 0.7745, 0.7677, 0.8517], ["O", 0.2162, 0.9951, 0.6986], ["O", 0.4739, 0.5458, 0.8617], ["Sn", 0.019, 0.7133, 0.8847], ["Zr", 0.7982, 0.3244, 0.8845], ["Sn", 0.8425, 0.9932, 0.6732], ["O", 0.5973, 0.8556, 0.7602], ["Sn", 0.0316, 0.5656, 0.8192], ["O", 0.9342, 0.671, 0.8024], ["Zr", 0.1779, 0.0307, 0.7429], ["Sn", 0.1989, 0.3283, 0.7607], ["O", 0.4862, 0.8451, 0.9199], ["Zr", 0.8581, 0.8289, 0.9336], ["Sn", 0.1115, 0.4393, 0.9379]]}, "definitions": "The barrier for holes is the channel's valence edge less the insulator's, and that for electrons is the insulator's conduction edge less the channel's. By our own rule, the glass's valence edge passes over one filled level for every 20 anions, which in oxides usually puts it 0.2 to 0.7 eV under the highest, and with nitrogen can put it further. Its conduction edge passes over up to as many empty levels that are spread over fewer than ten atoms.", "run_times": ["r²SCAN and HSE06 on the channel's crystal (8 atoms): 8 s on 16 vCPUs (Intel Xeon).", "melt, quench and vibrations of the glass with PET-MAD, 6 runs (105 atoms): 2,007 to 2,516 s each on 4 vCPUs (AMD EPYC).", "r²SCAN relaxation of the glass in the DFT code, 6 runs (105 atoms): 172 to 466 s each on 16 vCPUs (AMD EPYC, Intel Xeon).", "levels of the glass in the DFT code, once with HSE06 and twice with dielectric-dependent PBE0, 6 runs (105 atoms): 337 to 797 s each on 16 vCPUs (AMD EPYC, Intel Xeon).", "melt and quench of the insulator on the channel with PET-MAD, 10 runs (279 atoms): 1,041 to 1,678 s each on 16 vCPUs (AMD EPYC).", "r²SCAN relaxation of the stack in the DFT code, 10 runs (375 atoms): 223 to 740 s each on 16 vCPUs (Intel Xeon)."]}